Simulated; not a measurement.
{"formula": "AgIrS2", "space_group": "P6_3/mmc", "property": "refractive index and optical absorption", "method": {"name": "r²SCAN by independent particles, moved to HSE06's gap, without excitons, local fields, phonons or spin–orbit coupling", "program": "dft", "known_error": "In our tests on 54 crystals with direct gaps over 1.2 eV, it missed the refractive index measured below the gap by 3% on average, while Abbe numbers were about a quarter too high, and absorption near the edge was often only half the measured."}, "notes": ["If p, d or f levels of Ir form a band edge, spin–orbit coupling mixes them, which can brighten a weak or forbidden transition, though not one that parity forbids, and can shrink the spread between polarisations.", "The onsets share the error of HSE06's gap. In our tests on nine compounds of Pd, Pt or Ir without moments, none an oxide, fluoride or chloride, HSE06 missed the measured gap by 0.3 eV on average, either way.", "Coordinates of k are in the reciprocal axes of the conventional cell.", "The remaining notes are on the crystal's structure and ground state.", "r²SCAN puts Cu's and Ag's filled d levels too high, so such a compound's gap is typically 0.6 to 1.1 eV too narrow, and can close."], "structure": {"cell": {"a": 3.57, "c": 14.207}, "sites": [["Ag", "2c", "1/3", "2/3", 0.25], ["Ir", "2a", 0, 0, 0], ["S", "4f", "1/3", "2/3", 0.0825]], "relaxed_in": "r²SCAN", "starting_structure": "a calculated one from the Alexandria database"}, "values": {"refractive_index_at_long_wavelengths": 3.09, "electronic_permittivity": 9.55, "refractive_index_at_589_nm": 3.75, "refractive_index_at_589_nm_by_polarisation": {"across c": 3.52, "along c": 4.19}, "birefringence_at_long_wavelengths": 0.004, "birefringence_at_589_nm": 0.675, "abbe_number": null, "onset_of_direct_absorption_at_1_per_μm_eV": 2.12, "onset_above_band_gap_eV": 0.3, "onset_of_direct_absorption_at_10_per_μm_eV": 2.34, "direct_absorption_at_589_nm_per_μm": 0, "efficiency_of_an_ideal_solar_cell_0.5_μm_thick_by_direct_absorption_percent": 16.5}, "ground_state": {"method": "r²SCAN", "program": "dft", "energy_above_hull_meV_per_atom": 0, "magnetic_order": "none"}, "notes_on_the_results": {"notes": ["Every transition is moved up by 0.81 eV, which makes the least direct gap 2.12 eV, as in HSE06. The band gap in HSE06 is 1.83 eV, and without phonons nothing is absorbed between the two.", "The transition across r²SCAN's least direct gap, at a point near k = (0.27, 0, 0), is weak: its Kane energy 2|p|²/m is 0.89 eV, as a mean over polarisations (0.00 across c and 2.7 along c). The first transition at that point whose mean Kane energy is 1 eV or more lies 1.84 eV higher.", "Some polarisation reaches 1 per μm at 2.12 eV, and at 2.50 eV all of them do, a spread of 0.38 eV. By axis, it is first reached at 2.50 eV across c and 2.12 eV along c.", "Up to 9 eV, the mean ε₂, smoothed by 0.1 eV, has peaks of 9.5 at 3.1 eV, 12 at 4.4 eV, 9.1 at 5.7 eV and 8.0 at 6.6 eV.", "The mean index rises by 0.3233 from 656 to 486 nm, for an Abbe number of 8.6, which doesn't count, since the crystal absorbs at or near those wavelengths.", "Sunlight (AM1.5G) offers 18.9 mA/cm² above the band gap of 1.83 eV, of which a film 500 nm thick on a mirror, with no reflection at its front, absorbs 11.9 by direct transitions. With only the radiative loss of a perfect absorber with that gap, a film's efficiency would be 16.5%."]}, "run_times": {"this_property": ["HSE06 single point with band energies (8 atoms, 128 k-points, bands at 5 k-points): 23 s on 16 vCPUs (AMD EPYC).", "r²SCAN single point with independent-particle optics (8 atoms, 128 k-points, 89 bands, k·p interpolation between the k-points): 34 s on 4 vCPUs (AMD EPYC).", "r²SCAN single point with independent-particle optics (8 atoms, 128 k-points, 1 k-point for the optics, 22 empty bands): 9 s on 4 vCPUs (AMD EPYC).", "Together these used 9.0 vCPU-minutes."]}}